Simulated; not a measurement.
{"formula": "Ba3Rh(BO3)3", "space_group": "R-3", "property": "refractive index and optical absorption", "method": {"name": "r²SCAN by independent particles, moved to HSE06's gap, without excitons, local fields, phonons or spin–orbit coupling", "program": "dft", "known_error": "In our tests on 54 crystals with direct gaps over 1.2 eV, it missed the refractive index measured below the gap by 3% on average, while Abbe numbers were about a quarter too high, and absorption near the edge was often only half the measured."}, "notes": ["If this gap lies between the filled and the empty d levels of Rh, excitations within that shell can absorb light far below it.", "The onsets share the error of HSE06's gap. In our tests on 13 compounds of Ru, Rh or Os without moments, to which it gave under 2.3 eV, HSE06's gap was always wider than the measured one, by 0.35 eV on average.", "The remaining notes are on the crystal's structure and ground state.", "In our tests on compounds of Rh, Ir, Pd, Pt or Au with oxygen or a halogen, the gap in r²SCAN was typically 30 to 50% narrower than HSE06's, which may itself be too wide."], "values": {"refractive_index_at_long_wavelengths": 1.88, "electronic_permittivity": 3.53, "refractive_index_at_589_nm": 1.91, "refractive_index_at_589_nm_by_polarisation": {"across c": 1.88, "along c": 1.97}, "birefringence_at_long_wavelengths": 0.072, "birefringence_at_589_nm": 0.088, "abbe_number": 34, "onset_of_direct_absorption_at_1_per_μm_eV": 4.02, "onset_above_band_gap_eV": 0.21, "onset_of_direct_absorption_at_10_per_μm_eV": 4.17, "direct_absorption_at_589_nm_per_μm": 0, "efficiency_of_an_ideal_solar_cell_0.5_μm_thick_by_direct_absorption_percent": 0.1}, "structure": {"cell": {"a": 12.573, "c": 9.276}, "sites": [["Ba", "18f", 0.0372, 0.4699, 0.3014], ["Rh", "3a", 0, 0, 0], ["Rh", "3b", 0, 0, 0.5], ["B", "18f", 0.051, 0.1758, 0.2339], ["O", "18f", 0.0135, 0.2549, 0.1863], ["O", "18f", 0.0224, 0.8854, 0.1453], ["O", "18f", 0.0452, 0.1555, 0.3822]], "relaxed_in": "r²SCAN", "starting_structure": "a guess, made by putting other elements into another crystal's structure, and relaxing or resizing it with learned potentials"}, "ground_state": {"method": "r²SCAN", "program": "dft", "energy_above_hull_meV_per_atom": 0, "magnetic_order": "none"}, "notes_on_the_results": {"notes": ["Every transition is moved up by 1.58 eV, which makes the least direct gap 3.81 eV, as in HSE06. That is also its band gap.", "The transition across r²SCAN's least direct gap, at Γ, is forbidden or nearly so: its Kane energy 2|p|²/m is under 0.01 eV. The first transition at that point whose mean Kane energy is 1 eV or more lies 1.91 eV higher.", "Some polarisation reaches 1 per μm at 4.00 eV, and at 4.49 eV all of them do, a spread of 0.48 eV. By axis, it is first reached at 4.42 eV across c and 4.00 eV along c. In between, the strongest absorption falls back to 0.98 per μm, at 4.42 eV.", "Up to 11 eV, the mean ε₂, smoothed by 0.1 eV, has 5 peaks, of which the lowest in energy and the most prominent are 0.98 at 4.2 eV, 2.5 at 5.8 eV, 3.4 at 6.5 eV and 3.7 at 10.3 eV."]}, "run_times": {"this_property": ["HSE06 single point with band energies (32 atoms, 3×3×3 k-mesh, bands at 3 k-points): 35 s on 16 vCPUs (AMD EPYC).", "r²SCAN single point with independent-particle optics (32 atoms, 54 k-points, 243 bands, k·p interpolation between the k-points): 33 s on 16 vCPUs (AMD EPYC).", "r²SCAN single point with independent-particle optics (32 atoms, 54 k-points, 1 k-point for the optics, 85 empty bands): 16 s on 16 vCPUs (AMD EPYC).", "Together these used 22 vCPU-minutes."]}}